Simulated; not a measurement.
{"formula": "Mg2HgCdSe4", "space_group": "I-42m", "property": "orbital make-up of the electronic states", "method": {"name": "r²SCAN+rVV10, with Löwdin's projections of the states", "program": "our DFT code", "known_error": "In our tests on 61 crystals, our DFT code and VASP agreed within 0.05 eV on a centre and 1 point on a share nine times in ten, but another choice of orbitals often changes a share by 10 to 60% of itself, and typically moves a centre by 0.1 eV, or by 0.3 for an early metal's d and 0.7 for a metal's p."}, "notes": ["Our DFT code projects the states on free atoms' orbitals, made orthogonal by Löwdin's method, and our own script averages over energy, so counts and shares are approximate.", "A shell's centre is the mean energy of the middle 80% of its filled states, over all its element's atoms, and its marks are the means around their 10% and 90% points. Its count includes its share of the bonds, so a formally empty shell has one too.", "In our tests against measurement (in arXiv:1505.05245 and arXiv:2007.11150), r²SCAN put the d states of Zn and Cd 1.6 to 3.2 eV too high.", "Energies are from the valence-band top, and states are counted down to −17 eV. A shell may have gaps between its marks, so its centre is a mean and needn't be a level. Weight in a distant band can pull a mark far out, and the centre too.", "The shares of the highest filled and the lowest empty state are means over any states that are degenerate with them. Those within 0.3 eV can differ, since a flatter band nearby can outweigh that state.", "These states are calculated without spin–orbit coupling, which would split Hg 5d and Se 4p.", "The remaining notes are on the crystal's structure and ground state.", "The gap in r²SCAN+rVV10 is typically 20 to 30% too narrow, by our tests.", "With spin–orbit coupling a gap in r²SCAN+rVV10 is usually too narrow, so it needn't be nearer the real one than the gap without."], "caution": "Some of these results are doubtful; see the notes after them.", "structure": {"cell": {"a": 6.044, "c": 11.96}, "sites": [["Mg", "4d", 0, 0.5, 0.25], ["Hg", "2a", 0, 0, 0], ["Cd", "2b", 0, 0, 0.5], ["Se", "8i", 0.2481, 0.2481, 0.3685]], "relaxed_in": "r²SCAN+rVV10", "starting_structure": "a calculated one from the Alexandria database"}, "values": {"filled_shells": {"Hg 5d": {"electrons_per_atom": 10.0, "centre_eV": -6.01, "lower_mark_eV": -6.1, "upper_mark_eV": -5.0}, "Cd 4d": {"electrons_per_atom": 10.0, "centre_eV": -7.66, "lower_mark_eV": -7.7, "upper_mark_eV": -7.5}, "Se 4p": {"electrons_per_atom": 5.3, "centre_eV": -1.81, "lower_mark_eV": -4.1, "upper_mark_eV": -0.5}}, "shares_within_0.3_eV_of_the_valence_band_top_percent": {"Se 4p": 91, "Hg 5d": 4, "Cd 4d": 2, "the rest": 3}, "shares_within_0.3_eV_of_the_conduction_band_bottom_percent": {"Se 4p": 17, "the rest": 82}, "shares_of_the_highest_filled_state_percent": {"Se 4p": 92, "Hg 5d": 4, "Cd 4d": 2, "the rest": 2}, "shares_of_the_lowest_empty_state_percent": {"Se 4p": 10, "the rest": 90}}, "ground_state": {"method": "r²SCAN+rVV10", "program": "our DFT code", "energy_above_hull_meV_per_atom": 26, "magnetic_order": "none"}, "notes_on_the_results": {"notes": ["The rest of the states lies in shells that aren't named, such as most elements' outer s, or in no orbital, as between the atoms. At the conduction-band bottom it is so large that the named shells are a poor description. Most metals' empty p shells aren't projected on, so their neighbours' counts and shares take in part of that weight."]}, "run_times": {"this_property": ["Our DFT code, r²SCAN+rVV10 single point with density of states (8 atoms, 5×5×5 k-mesh, 11×11×11 k-mesh for the density of states): 20 s on 16 vCPUs (AMD EPYC)."]}}